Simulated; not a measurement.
{"formula": "AsP", "space_group": "P3m1", "property": "Bader charges", "method": {"name": "r²SCAN+rVV10, with Bader's analysis of the density", "program": "our DFT code", "known_error": "In our tests on over 100 crystals, our DFT code's and VASP's mean charges of an element differed by 0.01 e in the median, and by about 0.3 e at most, in perchlorates, where our DFT code's match a calculation with all the electrons."}, "notes": ["A Bader charge is not an oxidation state: in a salt it's usually smaller, and in an alloy it also counts how the atoms share the space.", "Our own script averages the atoms' charges, and gives any maximum of the density on a bond between two like atoms of a non-metal or metalloid to those atoms.", "Electrons between the atoms, as in an electride, count as an atom's unless the density has a maximum there."], "caution": "The crystal's structure or ground state is in some doubt; see the notes after the results.", "values": {"mean_charges_e": {"As": 0.19, "P": -0.19}, "mean_basin_volumes_Å3": {"As": 23.4, "P": 23.5}}, "structure": {"cell": {"a": 3.438, "c": 4.575}, "sites": [["As", "1a", 0, 0, 0], ["P", "1b", "1/3", "2/3", 0.2841]], "relaxed_in": "r²SCAN+rVV10", "starting_structure": "a calculated one from the Alexandria database"}, "ground_state": {"method": "r²SCAN+rVV10", "program": "our DFT code", "energy_above_hull_meV_per_atom": 66, "magnetic_order": "none"}, "notes_on_the_results": {"notes": ["The remaining notes are on the crystal's structure and ground state.", "Another structure of this formula, one from the Materials Project in space group C2/m, lies 41 meV per atom below the crystal.", "The ground state's bands, in r²SCAN+rVV10, touch or overlap only slightly, and that functional can close a real gap."]}, "run_times": {"this_property": ["Our DFT code, r²SCAN+rVV10 single point with Bader charges (2 atoms, 5,445 k-points): 25 s on 4 vCPUs (Intel Xeon)."]}}